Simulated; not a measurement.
{"material": "amorphous SiO₂/largely crystalline HfO₂ with an oxide layer of 75% Sn and 25% Nd", "family": "dipole layers between amorphous silica and largely crystalline hafnia", "design": {"dopant": "Sn", "codopant": "Nd", "share": 25}, "added_cations_1e14_per_cm2": {"Nd": 1.81, "Sn": 5.44}, "method": "Learned potentials made this structure. NEP89 quenched the two films, and PET-MAD relaxed them, and then, with every mass set to 25 u, melted the middle of the stack at 5000 K, held it at 3200 K for 4.5 ps, cooled it to 1400 K in 9 ps and then to 100 K, and relaxed it. r²SCAN in our DFT code at 500 eV (PAW, Γ point, dipole correction) then relaxed it for up to 12 steps, towards 0.12 eV/Å. Atoms tagged 0 stayed where the potentials put them, and those tagged 2 moved as one body. The undoped stacks' and crystalline oxides' values were calculated beforehand in our DFT code, with the same PAW files. A threshold shift is the vacuum step of a blank, which is the same stack with a layer of HfO₂, less this stack's. The learned potential is poor for open 4f shells, so it melted La in place of Nd, and only the DFT relaxation tells the two apart. There Nd is trivalent, with its 4f electrons held in the core, so their levels are left out of the gap.", "check_against_measurements": "This method missed its check: for six elements, differences between mean shifts were 0.32 V off, where 0.25 was allowed and predicting no change gives 0.44. That supports a large change's direction, and not its size. The other quantities are unchecked. No measured shift was compared for Nd. No measured shift was compared for Sn.", "limits": "There is no silicon channel, gate metal or fixed charge, and the layer was put at the interface by hand. The potentials have no explicit long-range electrostatics. PET-MAD's energies favour large dipoles more than r²SCAN's do, so it probably exaggerates differences between layers. The slab's free faces can set its gap. The melt's height is fixed by an assumed volume for each oxide, which the added thickness mostly repeats.", "note": "This is one small glass. Its step scatters from glass to glass by 0.6 to 1.2 V, depending on the layer, so only the mean of many is a prediction. A state's shares are as our DFT code divides it among the atoms, and another division would give other shares.", "caution": "Some of these results are doubtful; see the notes after them.", "zero_of_the_shifts": "The blank only adds HfO₂ to HfO₂, which should shift nothing, yet its vacuum step lies 0.26 ± 0.05 V from that of the stack with no layer, for an unknown cause. So the zero of these shifts is unsure by about that much, and those from the blank were mostly more negative than the measured ones. This layer's mean shift is negative from the blank and positive from the stack with no layer, so the calculation doesn't show which way it moves a threshold.", "threshold_shift_of_all_cells_V": {"mean": -0.174, "standard_error": 0.07, "cells": 122, "mean_from_the_stack_with_no_layer": 0.072}, "r2SCAN": {"vacuum_step_hafnia_less_silica_eV": -1.753, "slab_gap_eV": 3.466, "highest_filled_state_shares": {"O": 0.94, "Si": 0.03, "Hf": 0.02, "Sn": 0.01, "Nd": 0.01}, "lowest_empty_state_shares": {"O": 0.61, "Si": 0.02, "Hf": 0.06, "Sn": 0.3, "Nd": 0.01}, "threshold_shift_V": 0.051, "largest_force_left_eV_per_angstrom": 1.458, "dopants": {"Nd": {"effective_coordination_number": 5.76, "oxygen_bond_angstrom": 2.422, "share_of_its_oxygens_on_Si": 0.5, "share_of_its_oxygens_on_Hf": 0.58}, "Sn": {"effective_coordination_number": 5.48, "oxygen_bond_angstrom": 2.063, "share_of_its_oxygens_on_Si": 0.26, "share_of_its_oxygens_on_Hf": 0.78}}, "Si_O_Si_bridges": 41, "oxygens_on_one_Si": 14, "O_O_bonds": 0}, "structure_from_the_learned_potentials": {"cell_angstrom": [10.5, 10.5, 29.0], "elements": "O O O O O Si Si Si Si O Si Si O O O O O O O O Si Si O O Si Si O O O O Si O O Si Si O O Si O O Si Si Si Si O Si O O O O O O Si Si O O O Si O O O O O Si O O O O O Si O O Hf O Hf Hf Hf Hf O O O O O O O O O O O Hf O O O O O O O O O O O O O O Hf Hf Hf O O O O O Hf Hf Hf O O O O O Hf Hf Hf Hf Hf Hf O Hf O Hf Hf O O O O O Hf Hf O O Hf O O O O O O O O Sn Sn Sn O Sn Sn O O O O O Nd Sn O O O O Nd", "tags": "01101001111001001110010101100011110000111111101110000111000000000011100122111121112121122122212112121221121221212121121212212222112211112122211211111111111111111111111", "positions_angstrom": [[1.5, 6.109, 8.416], [8.778, 0.008, 12.964], [1.394, 9.734, 10.0], [9.453, 1.032, 5.089], [1.455, 3.667, 13.839], [4.208, 8.184, 6.094], [9.647, 2.476, 5.884], [3.011, 4.012, 13.868], [1.205, 8.511, 11.037], [4.635, 9.781, 11.102], [7.836, 4.942, 9.254], [3.072, 6.487, 8.282], [7.533, 4.379, 7.785], [6.066, 5.31, 14.727], [8.498, 3.562, 5.47], [2.8, 2.696, 7.408], [1.883, 1.609, 9.485], [0.913, 10.144, 16.594], [5.188, 4.262, 10.763], [9.347, 2.106, 7.447], [7.524, 4.675, 6.198], [7.506, 5.496, 15.426], [7.769, 8.031, 7.527], [0.359, 9.031, 12.317], [6.704, 9.218, 7.557], [0.016, 6.641, 8.781], [8.589, 6.558, 14.822], [3.265, 4.152, 5.323], [8.193, 6.123, 5.814], [9.105, 8.671, 5.287], [7.859, 0.137, 14.279], [8.448, 4.162, 15.54], [9.636, 0.636, 9.491], [6.325, 3.07, 10.998], [9.963, 10.041, 5.6], [0.976, 9.902, 5.081], [5.645, 8.907, 6.372], [2.952, 1.328, 8.272], [5.953, 1.535, 10.454], [6.236, 0.465, 13.893], [5.221, 5.88, 10.393], [4.277, 8.335, 11.846], [0.678, 0.687, 10.09], [10.418, 0.048, 12.794], [9.327, 5.604, 9.22], [2.338, 2.895, 5.851], [6.054, 2.82, 16.13], [3.83, 6.375, 9.699], [6.656, 6.017, 9.606], [3.351, 7.867, 7.447], [0.69, 3.065, 5.719], [9.98, 10.101, 7.222], [4.397, 5.188, 5.962], [5.297, 0.135, 9.837], [6.055, 9.395, 9.067], [5.872, 10.48, 16.527], [5.934, 4.643, 5.758], [2.359, 10.478, 5.696], [3.961, 5.355, 7.53], [3.424, 9.337, 5.274], [2.252, 0.192, 7.328], [2.692, 1.472, 5.101], [4.458, 0.77, 8.536], [8.807, 7.499, 6.42], [10.143, 7.243, 7.284], [4.354, 6.725, 5.347], [0.305, 7.461, 10.167], [7.668, 3.657, 10.255], [6.643, 2.984, 12.585], [9.003, 0.622, 8.004], [7.481, 0.161, 7.574], [2.689, 8.053, 11.559], [3.947, 5.027, 23.491], [5.097, 3.276, 23.915], [8.129, 8.675, 19.756], [8.206, 1.568, 19.866], [0.249, 10.4, 18.493], [4.19, 6.269, 14.732], [10.347, 3.286, 23.919], [8.377, 1.341, 15.196], [4.096, 6.99, 19.605], [0.38, 1.081, 11.618], [2.655, 3.284, 23.866], [4.098, 3.353, 19.989], [5.417, 5.028, 22.102], [5.069, 7.581, 16.104], [9.461, 1.687, 18.048], [5.416, 8.529, 22.099], [10.343, 10.285, 23.914], [5.467, 10.383, 18.438], [7.901, 10.283, 23.865], [7.943, 8.533, 21.908], [5.418, 1.531, 22.096], [4.084, 10.321, 20.085], [2.652, 10.281, 23.862], [1.522, 10.307, 20.196], [1.616, 3.323, 20.245], [2.696, 1.536, 21.907], [6.679, 8.554, 18.247], [2.694, 8.535, 21.902], [1.559, 1.569, 18.327], [5.094, 10.28, 23.912], [5.092, 6.778, 23.914], [0.482, 3.311, 16.531], [8.48, 7.948, 16.417], [1.282, 10.286, 22.389], [5.541, 3.208, 18.517], [7.945, 5.032, 21.91], [10.343, 6.782, 23.915], [4.295, 1.598, 18.211], [7.9, 6.786, 23.865], [9.337, 10.369, 20.063], [6.536, 3.28, 22.39], [2.96, 1.577, 19.809], [1.285, 3.286, 22.391], [3.347, 10.112, 15.277], [9.294, 6.986, 19.858], [7.947, 1.535, 21.908], [1.641, 6.756, 20.306], [7.904, 3.283, 23.866], [3.102, 5.132, 19.765], [3.945, 8.529, 23.488], [9.195, 8.533, 23.493], [8.204, 4.95, 19.74], [6.531, 6.78, 22.39], [9.198, 5.032, 23.494], [2.651, 6.785, 23.858], [3.95, 1.529, 23.49], [6.789, 6.545, 19.964], [0.388, 3.335, 18.578], [6.533, 10.281, 22.389], [0.166, 8.535, 22.103], [4.728, 5.041, 18.137], [6.742, 3.268, 20.288], [2.389, 7.114, 15.446], [1.389, 8.446, 18.394], [9.199, 1.535, 23.494], [2.915, 8.663, 19.809], [0.168, 1.538, 22.103], [2.696, 5.03, 21.905], [1.28, 6.784, 22.386], [9.155, 9.102, 17.962], [9.727, 5.014, 18.369], [0.166, 5.034, 22.101], [6.776, 10.298, 20.215], [7.286, 6.344, 16.903], [9.378, 3.221, 20.097], [3.301, 4.594, 15.405], [0.604, 0.526, 14.121], [8.037, 2.542, 16.719], [0.377, 6.672, 18.654], [5.216, 9.428, 15.069], [3.594, 5.271, 13.036], [2.364, 8.797, 16.451], [5.775, 2.482, 14.24], [1.763, 5.119, 18.272], [4.554, 8.295, 13.499], [3.846, 2.574, 13.824], [5.272, 7.089, 11.489], [7.683, 9.187, 15.016], [0.371, 5.201, 15.363], [5.596, 6.857, 18.164], [3.81, 9.059, 17.927], [6.903, 1.503, 18.291], [7.415, 4.013, 18.069], [10.289, 7.094, 16.74], [1.832, 1.622, 15.512]]}, "structure_after_r2SCAN": {"cell_angstrom": [10.5, 10.5, 29.0], "elements": "O O O O O Si Si Si Si O Si Si O O O O O O O O Si Si O O Si Si O O O O Si O O Si Si O O Si O O Si Si Si Si O Si O O O O O O Si Si O O O Si O O O O O Si O O O O O Si O O Hf O Hf Hf Hf Hf O O O O O O O O O O O Hf O O O O O O O O O O O O O O Hf Hf Hf O O O O O Hf Hf Hf O O O O O Hf Hf Hf Hf Hf Hf O Hf O Hf Hf O O O O O Hf Hf O O Hf O O O O O O O O Sn Sn Sn O Sn Sn O O O O O Nd Sn O O O O Nd", "tags": "01101001111001001110010101100011110000111111101110000111000000000011100122111121112121122122212112121221121221212121121212212222112211112122211211111111111111111111111", "positions_angstrom": [[1.5, 6.109, 8.416], [8.631, 0.259, 12.624], [1.365, 9.764, 9.974], [9.453, 1.032, 5.089], [1.52, 3.888, 13.764], [4.208, 8.184, 6.094], [9.647, 2.476, 5.884], [3.112, 4.102, 13.89], [1.123, 8.555, 11.008], [4.53, 9.785, 11.027], [7.812, 4.924, 9.274], [3.072, 6.487, 8.282], [7.533, 4.379, 7.785], [6.27, 5.874, 14.64], [8.498, 3.562, 5.47], [2.8, 2.696, 7.408], [1.895, 1.64, 9.473], [0.69, 10.371, 16.422], [5.114, 4.271, 10.675], [9.347, 2.106, 7.447], [7.524, 4.675, 6.198], [7.723, 5.924, 15.289], [7.769, 8.031, 7.527], [0.236, 9.148, 12.254], [6.704, 9.218, 7.557], [0.002, 6.621, 8.776], [8.94, 6.834, 14.648], [3.265, 4.152, 5.323], [8.193, 6.123, 5.814], [9.105, 8.671, 5.287], [7.771, 0.336, 13.971], [8.588, 4.533, 15.406], [9.634, 0.652, 9.49], [6.228, 3.083, 11.037], [9.963, 10.041, 5.6], [0.976, 9.902, 5.081], [5.645, 8.907, 6.372], [2.952, 1.328, 8.272], [5.931, 1.532, 10.467], [6.129, 0.308, 13.587], [5.204, 5.894, 10.38], [4.191, 8.348, 11.764], [0.685, 0.73, 10.044], [10.278, 0.189, 12.653], [9.319, 5.576, 9.226], [2.338, 2.895, 5.851], [6.053, 3.369, 15.993], [3.819, 6.413, 9.694], [6.65, 6.03, 9.613], [3.351, 7.867, 7.447], [0.69, 3.065, 5.719], [9.98, 10.101, 7.222], [4.397, 5.188, 5.962], [5.287, 0.143, 9.827], [6.054, 9.399, 9.066], [5.487, 11.115, 16.067], [5.934, 4.643, 5.758], [2.359, 10.478, 5.696], [3.961, 5.355, 7.53], [3.424, 9.337, 5.274], [2.252, 0.192, 7.328], [2.692, 1.472, 5.101], [4.458, 0.77, 8.536], [8.807, 7.499, 6.42], [10.143, 7.243, 7.284], [4.354, 6.725, 5.347], [0.246, 7.486, 10.148], [7.602, 3.674, 10.32], [6.326, 3.031, 12.651], [9.003, 0.622, 8.004], [7.481, 0.161, 7.574], [2.586, 8.061, 11.549], [3.957, 5.458, 23.285], [5.107, 3.708, 23.71], [8.024, 9.05, 19.551], [8.128, 1.962, 19.644], [0.219, 10.761, 18.37], [4.303, 6.424, 14.634], [10.357, 3.717, 23.714], [7.853, 1.738, 14.83], [4.108, 7.45, 19.333], [0.429, 1.187, 11.564], [2.665, 3.715, 23.661], [4.094, 3.799, 19.77], [5.428, 5.459, 21.896], [5.042, 7.919, 16.006], [9.381, 2.07, 17.788], [5.427, 8.96, 21.894], [10.354, 10.716, 23.709], [5.348, 10.849, 18.136], [7.912, 10.715, 23.659], [7.954, 8.964, 21.702], [5.428, 1.962, 21.891], [4.106, 10.765, 19.823], [2.662, 10.712, 23.656], [1.535, 10.746, 20.035], [1.606, 3.712, 20.029], [2.706, 1.967, 21.701], [6.468, 9.097, 18.136], [2.705, 8.966, 21.697], [1.499, 1.903, 18.126], [5.104, 10.711, 23.706], [5.102, 7.209, 23.709], [0.512, 3.587, 16.345], [8.925, 8.339, 16.096], [1.293, 10.717, 22.183], [5.521, 3.655, 18.269], [7.956, 5.463, 21.704], [10.353, 7.213, 23.71], [4.223, 2.085, 17.984], [7.91, 7.217, 23.66], [9.294, 10.778, 19.843], [6.546, 3.711, 22.184], [2.932, 2.023, 19.596], [1.296, 3.717, 22.186], [3.002, 10.221, 14.986], [9.297, 7.356, 19.72], [7.957, 1.966, 21.703], [1.681, 7.142, 20.122], [7.914, 3.714, 23.661], [3.142, 5.578, 19.552], [3.955, 8.96, 23.282], [9.205, 8.964, 23.287], [8.229, 5.364, 19.531], [6.542, 7.211, 22.185], [9.208, 5.463, 23.288], [2.661, 7.216, 23.652], [3.96, 1.961, 23.285], [6.816, 7.014, 19.718], [0.378, 3.716, 18.367], [6.544, 10.712, 22.184], [0.177, 8.966, 21.897], [4.771, 5.5, 17.933], [6.74, 3.671, 20.068], [2.471, 7.286, 15.263], [1.313, 8.877, 18.353], [9.209, 1.966, 23.288], [2.938, 9.104, 19.601], [0.178, 1.97, 21.898], [2.706, 5.461, 21.699], [1.291, 7.215, 22.181], [9.12, 9.32, 17.857], [9.747, 5.442, 18.122], [0.176, 5.465, 21.895], [6.76, 10.77, 20.02], [7.536, 6.916, 16.702], [9.366, 3.618, 19.84], [3.35, 4.8, 15.382], [0.212, 0.712, 14.055], [8.004, 2.958, 16.502], [0.394, 7.051, 18.543], [4.9, 9.642, 14.9], [3.817, 5.26, 13.002], [2.088, 8.948, 16.278], [5.69, 2.213, 14.368], [1.772, 5.498, 18.084], [4.458, 8.359, 13.406], [3.73, 2.541, 14.056], [5.234, 7.123, 11.466], [7.992, 9.606, 14.958], [0.616, 5.499, 15.237], [5.667, 7.291, 17.916], [3.614, 9.571, 17.639], [6.845, 1.872, 18.021], [7.424, 4.457, 17.867], [10.733, 7.549, 16.523], [1.654, 1.794, 15.281]]}, "notes_on_the_results": {"known_limit": "Where our DFT code holds a lanthanide's 4f shell in the core, it uses pslibrary's PAW files with an added f projector. That projector was set by agreement with VASP, so a repeat in VASP isn't wholly independent. "}, "run_times": ["melt and quench of 2 cells with the learned potential PET-MAD, 64 runs (167 atoms): 2,183 to 5,127 s each on 4 vCPUs (AMD EPYC, Intel Xeon).", "r²SCAN relaxation in our DFT code, 128 runs (167 atoms): 126 to 1,354 s each on 16 vCPUs (AMD EPYC, Intel Xeon).", "HSE06 single point in our DFT code, 3 runs (167 atoms): 932 to 1,155 s each on 16 vCPUs (Intel Xeon)."]}